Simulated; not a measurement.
{"formula": "Cu2PtO4", "space_group": "C2/m", "property": "magnetocrystalline anisotropy and orbital moments", "method": {"name": "r²SCAN with spin–orbit coupling, by second variation with a local stand-in for r²SCAN's exchange–correlation kernel in the spins' response", "program": "dft", "known_error": "On insulators with first-row d³ or high-spin d⁵ ions in our tests, it missed the measured anisotropy by up to 0.35 meV per magnetic atom."}, "notes": ["The finest k-mesh has 2,048 points, with 93 empty bands and a smearing of 0.1 eV.", "An element's sites are numbered as they come in the structure.", "The remaining notes are on the crystal's structure and ground state.", "In our tests on ten oxides and oxychlorides of divalent Cu, the gap in r²SCAN with a U missed measured ones by 0.4 eV on average, and was from 1.0 too narrow to 0.4 too wide.", "r²SCAN+U can choose the wrong magnetic order, or give one to a crystal that really has none.", "Where Cu is beyond divalent, the gap and the moments can be false: r²SCAN with a U gave both to LaCuO₃, whose films are paramagnetic metals (Wang et al., arXiv:2504.07369, 2025)."], "caution": "Some of these results are doubtful; see the notes after them.", "structure": {"cell": {"a": 10.623, "b": 3.242, "c": 4.863, "beta": 112.32}, "sites": [["Cu", "4i", 0.3066, 0, 0.3341], ["Pt", "2a", 0, 0, 0], ["O", "4i", 0.1423, 0, 0.4136], ["O", "4i", 0.4017, 0, 0.0793]], "relaxed_in": "r²SCAN+U (U = 3 eV on Cu)", "starting_structure": "a calculated one from the Alexandria database"}, "values": {"anisotropy_constant_MJ_per_m3": null}, "ground_state": {"method": "r²SCAN+U", "program": "dft", "energy_above_hull_meV_per_atom": 103, "magnetic_order": "antiferromagnetic"}, "notes_on_the_results": {"notes": ["None of the figures below is given as a value, since r²SCAN loses the gap that the crystal has in its ground state.", "Spin–orbit coupling is added to the collinear state by second variation. In r²SCAN the spin moments within atomic spheres are Cu ±0.56, O1 ±0.21, O2 ±0.09 μB. This calculation leaves out the U, so its moments and gap differ from the ground state's.", "The easiest direction comes out as b. Spins along [102] cost 0.206 meV per magnetic atom more, and along [−0.38 0 1], the hardest, 0.718. The barrier between the first two is K = 0.85 MJ/m³, to within about 0.07 from the k-points and their smearing.", "Orbital moments within atomic spheres, in second variation, with the spins along b and then along [102], and positive where parallel to the atom's spin: Cu 0.042 and 0.051; O1 0.002 and −0.001 μB.", "In the calculated order, spins are parallel out to 3.41 Å, and opposed in all of the Cu–Cu pairs at 3.80 Å and in none at 4.86 Å. The real crystal's pattern can be another."]}, "run_times": {"this_property": ["r²SCAN single point with force-theorem magnetic anisotropy, stopped by an error, 3 runs (14 atoms, spin-polarised): from 34 s (120 k-points) to 2.8 min (256 k-points, 2,048-point k-mesh for the non-self-consistent bands) on 16 vCPUs (AMD EPYC), summing to 4.5 min.", "r²SCAN single point with force-theorem magnetic anisotropy, 2 runs (14 atoms, spin-polarised): 63 s (120 k-points) and 2.3 min (256 k-points) on 16 vCPUs (AMD EPYC).", "r²SCAN single point with force-theorem magnetic anisotropy (14 atoms, 256 k-points, 2,048-point k-mesh for the non-self-consistent bands, spin-polarised): 2.5 min on 32 vCPUs (AMD EPYC).", "pymatgen, Ewald sums of magnetic dipoles: 2 s on 4 vCPUs (AMD EPYC).", "Together these used 3.4 vCPU-hours."]}}